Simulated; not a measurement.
{"formula": "AgAsOS", "space_group": "P2_1", "property": "electric field gradients and quadrupole couplings", "method": {"name": "r²SCAN", "program": "dft", "known_error": "In our tests on 74 crystals, 83 quadrupole couplings of various elements lay typically 10% from the measured ones, and within 25% four times in five, though small ones can be far off."}, "notes": ["The gradients are for atoms at rest. Vzz is the tensor's principal value of largest size. A coupling is the size of eQVzz/h, for the isotope's tabulated quadrupole moment Q (Stone, IAEA, INDC(NDS)-0833, 2021). A site's number counts its element's sites in the structure's order.", "The remaining notes are on the crystal's structure and ground state.", "r²SCAN puts Cu's and Ag's filled d levels too high, so such a compound's gap is typically 0.6 to 1.1 eV too narrow, and can close."], "caution": "Some of these results are doubtful; see the notes after them.", "values": {"sites": {"Ag1": {"Vzz_1e21_V_per_m2": 14.6, "asymmetry": 0.45}, "Ag2": {"Vzz_1e21_V_per_m2": 14.0, "asymmetry": 0.42}, "As1": {"Vzz_1e21_V_per_m2": -26.8, "asymmetry": 0.21, "Vzz_axis": "at 61° to its shortest bond (to O)", "isotope": "75As", "quadrupole_coupling_size_MHz": 201, "highest_NQR_line_MHz": 101}, "As2": {"Vzz_1e21_V_per_m2": -21.7, "asymmetry": 0.48, "Vzz_axis": "at 68° to its shortest bond (to O)", "isotope": "75As", "quadrupole_coupling_size_MHz": 163, "highest_NQR_line_MHz": 84.8}, "O1": {"Vzz_1e21_V_per_m2": 11.6, "asymmetry": 0.63, "isotope": "17O", "quadrupole_coupling_size_MHz": 7.2, "highest_NQR_line_MHz": 2.03}, "O2": {"Vzz_1e21_V_per_m2": 12.7, "asymmetry": 0.52, "isotope": "17O", "quadrupole_coupling_size_MHz": 7.87, "highest_NQR_line_MHz": 2.25}, "S1": {"Vzz_1e21_V_per_m2": 11.4, "asymmetry": 0.92, "isotope": "33S", "quadrupole_coupling_size_MHz": 19.2, "highest_NQR_line_MHz": 10.9}, "S2": {"Vzz_1e21_V_per_m2": 12.3, "asymmetry": 0.57, "isotope": "33S", "quadrupole_coupling_size_MHz": 20.7, "highest_NQR_line_MHz": 10.9}}}, "structure": {"cell": {"a": 6.328, "b": 4.58, "c": 11.564, "beta": 98.45}, "sites": [["Ag", "2a", 0.028, 0, 0.2024], ["Ag", "2a", 0.3717, 0.6631, 0.9495], ["As", "2a", 0.1645, 0.3381, 0.4767], ["As", "2a", 0.4237, 0.051, 0.7129], ["O", "2a", 0.0827, 0.9628, 0.4762], ["O", "2a", 0.3302, 0.3524, 0.6156], ["S", "2a", 0.1303, 0.9922, 0.8013], ["S", "2a", 0.3861, 0.8477, 0.1513]], "relaxed_in": "r²SCAN", "starting_structure": "a calculated one from the Open Quantum Materials Database"}, "ground_state": {"method": "r²SCAN", "program": "dft", "energy_above_hull_meV_per_atom": 46, "magnetic_order": "none"}, "notes_on_the_results": {"notes": ["By Löwdin's projections, As1's p orbital along the axis of Vzz holds 0.98 electrons, and the two across it 0.57 each on average; As2's p orbital along the axis of Vzz holds 1.08 electrons, and the two across it 0.72 each on average. These counts move charge from anions to cations, so they compare only between sites with like neighbours, and to about 0.03 electron. In our tests such counts followed large changes of a gradient, but not always those of about 10%.", "Where the asymmetry is near 1, Vzz's sign and axis say little."]}, "run_times": {"this_property": ["r²SCAN single point with electric field gradients (16 atoms, 120 k-points): 13 s on 16 vCPUs (AMD EPYC).", "r²SCAN single point (16 atoms, 120 k-points): 17 s on 16 vCPUs (AMD EPYC).", "Together these used 8.0 vCPU-minutes."]}}